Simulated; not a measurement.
{"formula": "Y2MgIr4Sn3", "space_group": "P-4m2", "property": "Mössbauer parameters", "of": {"nucleus": "193Ir"}, "method": {"name": "r²SCAN", "program": "dft", "known_error": "These runs use's own PAW data, which differ from the ground state's."}, "notes": ["Spin–orbit coupling is left out, which can move the gradients at and beside Ir and Sn. In our tests it moved some heavy elements' by next to nothing, and Bi's in Bi₂Se₃ by over half.", "Where the asymmetry is near 1, the signs and Vzz's axis say little."], "structure": {"cell": {"a": 4.234, "c": 11.443}, "sites": [["Y", "2g", 0, 0.5, 0.2524], ["Mg", "1a", 0, 0, 0], ["Ir", "1c", 0.5, 0.5, 0.5], ["Ir", "1d", 0, 0, 0.5], ["Ir", "2g", 0, 0.5, 0.8562], ["Sn", "1b", 0.5, 0.5, 0], ["Sn", "2g", 0, 0.5, 0.6313]], "relaxed_in": "r²SCAN", "starting_structure": "a guess, made by putting other elements into a known structure and scaling its cell"}, "values": {"sites": {"Ir1": {"isomer_shift_mm_per_s": -0.79, "quadrupole_splitting_mm_per_s": 2.33, "Vzz_1e21_V_per_m2": 15.1, "asymmetry": 0, "Vzz_axis": "along c"}, "Ir2": {"isomer_shift_mm_per_s": -0.8, "quadrupole_splitting_mm_per_s": 2.17, "Vzz_1e21_V_per_m2": 14.1, "asymmetry": 0, "Vzz_axis": "along c"}, "Ir3": {"isomer_shift_mm_per_s": 0.66, "quadrupole_splitting_mm_per_s": 2.94, "Vzz_1e21_V_per_m2": 17.2, "asymmetry": 0.82, "Vzz_axis": "at right angles to c"}}, "mean_isomer_shift_mm_per_s": -0.07}, "ground_state": {"method": "r²SCAN", "program": "dft", "energy_above_hull_meV_per_atom": 120, "magnetic_order": "none"}, "notes_on_the_results": {"notes": ["The parameters are for atoms at rest. Velocities are for the γ ray of 73 keV. The splitting has the sign of eQVzz, for the ground level's tabulated quadrupole moment Q of +751 mb (Stone, IAEA, INDC(NDS)-0833, 2021). A site's number counts its element's sites in the structure's order.", "By Löwdin's projections in the DFT code, Ir1's d orbitals hold 8.20 electrons, and dxy + dx²−y² − (dxz + dyz)/2 − dz² is −0.11, with z along the axis of Vzz; Ir2's d orbitals hold 8.19 electrons, and dxy + dx²−y² − (dxz + dyz)/2 − dz² is −0.09, with z along the axis of Vzz; Ir3's d orbitals hold 8.41 electrons, and dxy + dx²−y² − (dxz + dyz)/2 − dz² is −0.13, with z along the axis of Vzz. These counts move charge from anions to cations, so they compare only between sites with like neighbours, and to about 0.03 electron. A positive imbalance makes Vzz more positive, but uneven p orbitals, which aren't counted, often outweigh it.", "The isomer shift is against Ir metal, from the density at the nucleus by a straight line that is fitted to the measured shifts of 7 sites. So few sites make the known error itself unsure, and five of them are complex ions, which we calculated in salts of our own choice."]}, "run_times": {"this_property": ["r²SCAN single point with electric field gradients (10 atoms, 1,960 k-points): 4.5 min on 4 vCPUs (Intel Xeon).", "r²SCAN single point with electric field gradients on a coarser k-mesh as a check (10 atoms, 968 k-points): 58 s on 4 vCPUs (Intel Xeon).", "r²SCAN single point (10 atoms, 384 k-points): 36 s on 4 vCPUs (AMD EPYC).", "Together these used 24 vCPU-minutes."]}}